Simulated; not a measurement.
{"material": "amorphous SiO₂/largely crystalline HfO₂ with an oxide layer of Ho, at 3.6×10¹⁴ cations/cm²", "family": "thinner and thicker dipole layers between amorphous silica and largely crystalline hafnia", "design": {"dopant": "Ho", "codopant": null, "share": 50, "cations": 4}, "added_cations_1e14_per_cm2": {"Ho": 3.63}, "method": "Learned potentials made this structure. NEP89 quenched the two films, and PET-MAD relaxed them, and then, with every mass set to 25 u, melted the middle of the stack at 5000 K, held it at 3200 K for 4.5 ps, cooled it to 1400 K in 9 ps and then to 100 K, and relaxed it. r²SCAN in our DFT code at 500 eV (PAW, Γ point, dipole correction) then relaxed it for up to 12 steps, towards 0.12 eV/Å. Atoms tagged 0 stayed where the potentials put them, and those tagged 2 moved as one body. The undoped stacks' and crystalline oxides' values were calculated beforehand in our DFT code, with the same PAW files. A threshold shift is the vacuum step of a blank, which is the same stack with a layer of HfO₂, less this stack's. The learned potential is poor for open 4f shells, so it melted Y in place of Ho, and only the DFT relaxation tells the two apart. There Ho is trivalent, with its 4f electrons held in the core, so their levels are left out of the gap. The blank's layer has as many cations as this one. What HSE06 adds to the blank is taken from a blank with eight. No cell was tested for whether bonds still join the silica to the hafnia.", "check_against_measurements": "At this dose the method failed its check. With La, Al and Y, mean shifts from the blank were 0.165 V off, where predicting no shift gives 0.166, though the three came out in the measured order. From the stack with no layer, which wasn't the check's zero, they were 0.05 V off. The measured values were interpolated or scaled from other doses, and the other elements and quantities are unchecked at this one. No measured shift was compared for Ho.", "limits": "There is no silicon channel, gate metal or fixed charge, and the layer was put at the interface by hand. The potentials have no explicit long-range electrostatics. PET-MAD's energies favour large dipoles more than r²SCAN's do, so it probably exaggerates differences between layers. The slab's free faces can set its gap. The melt's height is fixed by an assumed volume for each oxide, which the added thickness mostly repeats.", "note": "This is one small glass. Its step scatters from glass to glass by 0.6 to 1.2 V, depending on the layer, so only the mean of many is a prediction. A state's shares are as our DFT code divides it among the atoms, and another division would give other shares.", "caution": "Some of these results are doubtful; see the notes after them.", "zero_of_the_shifts": "The blank only adds HfO₂ to HfO₂, which should shift nothing, yet its vacuum step lies 0.21 ± 0.05 V from that of the stack with no layer, for an unknown cause. So the zero of these shifts is unsure by about that much, and those from the blank were mostly more negative than the measured ones. This layer's mean shift is negative from the blank and positive from the stack with no layer, so the calculation doesn't show which way it moves a threshold.", "threshold_shift_of_all_cells_V": {"mean": -0.063, "standard_error": 0.062, "cells": 128, "mean_from_the_stack_with_no_layer": 0.15}, "r2SCAN": {"vacuum_step_hafnia_less_silica_eV": -0.812, "slab_gap_eV": 4.295, "highest_filled_state_shares": {"O": 0.96, "Si": 0.0, "Hf": 0.04, "Ho": 0.0}, "lowest_empty_state_shares": {"O": 0.53, "Si": 0.02, "Hf": 0.41, "Ho": 0.04}, "threshold_shift_V": -0.73, "largest_force_left_eV_per_angstrom": 0.116, "dopants": {"Ho": {"effective_coordination_number": 5.46, "oxygen_bond_angstrom": 2.248, "share_of_its_oxygens_on_Si": 0.35, "share_of_its_oxygens_on_Hf": 0.76}}, "Si_O_Si_bridges": 43, "oxygens_on_one_Si": 10, "O_O_bonds": 0}, "structure_from_the_learned_potentials": {"cell_angstrom": [10.5, 10.5, 28.0], "elements": "O Si Si Si O O O Si O O O O O O O Si O O Si Si O O Si O O Si O O Si O Si O Si O Si O O O Si O O O O O Si Si O O O Si O O O O Si O O Si O O O O O Si O Si O Si Si Si O O O O O Hf O Hf O O Hf Hf Hf Hf Hf O O O Hf O O O O Hf O Hf O O O O O O O O O O O O O Hf O Hf Hf O Hf Hf O O O O Hf Hf O O O Hf O O Hf O Hf Hf Hf O O O Hf O O O O Hf O O Ho O O Ho Ho Ho O O O O", "tags": "1110101001101010110001001000111010000111111011110110101010000101001110101111211111112121212222212212122212221221222111112111222111222211221221211111111111", "positions_angstrom": [[0.331, 9.286, 11.954], [6.192, 8.581, 10.363], [1.41, 9.715, 10.822], [6.634, 8.382, 7.492], [6.862, 0.857, 18.011], [3.826, 2.789, 8.807], [5.686, 7.024, 10.265], [9.465, 2.589, 8.26], [0.504, 2.255, 7.796], [8.884, 8.215, 13.347], [1.256, 5.646, 9.643], [0.215, 10.23, 7.753], [5.019, 9.621, 10.749], [9.564, 5.928, 6.072], [7.363, 8.835, 11.443], [0.152, 10.073, 6.118], [2.167, 5.756, 12.02], [6.329, 4.026, 13.918], [8.408, 1.641, 5.823], [4.251, 2.934, 7.267], [5.741, 6.997, 7.494], [8.254, 3.341, 12.396], [5.97, 5.375, 7.415], [7.142, 5.053, 6.351], [7.062, 5.412, 11.618], [5.689, 0.572, 6.085], [8.088, 7.968, 6.948], [10.138, 7.206, 8.383], [9.537, 2.881, 11.455], [5.082, 0.954, 15.421], [6.022, 5.412, 10.365], [8.391, 1.663, 7.458], [3.88, 3.139, 10.353], [6.766, 9.087, 8.934], [2.854, 0.858, 6.13], [1.548, 0.157, 5.458], [4.211, 0.313, 5.415], [1.132, 0.571, 9.958], [0.509, 7.083, 9.718], [8.372, 5.67, 14.063], [4.794, 4.417, 10.769], [8.035, 0.168, 13.326], [2.364, 3.434, 10.774], [4.683, 4.481, 6.968], [10.246, 7.857, 12.472], [3.864, 0.469, 14.435], [6.269, 8.704, 13.885], [9.253, 2.464, 9.89], [3.076, 2.492, 6.206], [7.542, 4.722, 13.031], [10.069, 7.041, 11.081], [6.43, 4.784, 8.85], [1.507, 8.385, 9.875], [9.149, 4.119, 7.863], [7.523, 9.108, 13.029], [2.651, 0.53, 7.741], [2.722, 10.139, 11.658], [9.586, 7.378, 6.849], [9.504, 0.503, 5.424], [8.792, 3.213, 5.424], [6.974, 1.133, 5.234], [4.389, 1.741, 10.974], [6.045, 9.573, 6.579], [4.204, 0.25, 11.53], [5.433, 1.809, 7.121], [8.686, 4.574, 6.369], [10.066, 1.562, 12.257], [9.553, 0.886, 13.654], [1.463, 4.752, 11.001], [1.196, 0.878, 8.375], [0.092, 10.332, 14.268], [10.424, 8.464, 5.952], [3.315, 9.47, 14.813], [10.392, 3.314, 17.155], [1.454, 2.314, 19.155], [9.254, 7.123, 15.348], [10.172, 1.24, 20.951], [4.931, 0.782, 17.433], [8.717, 2.575, 19.043], [0.459, 7.049, 13.711], [1.43, 10.009, 15.633], [9.851, 4.549, 18.581], [7.729, 9.411, 17.875], [3.39, 8.67, 18.58], [6.672, 5.019, 22.339], [1.595, 7.894, 19.019], [4.923, 8.971, 22.704], [4.854, 2.223, 18.988], [4.923, 7.603, 21.233], [6.493, 2.98, 16.499], [3.168, 3.769, 20.753], [6.672, 6.487, 20.945], [10.175, 3.769, 20.756], [10.171, 5.018, 22.342], [3.17, 1.24, 20.948], [10.349, 1.487, 18.295], [4.919, 3.722, 22.704], [1.424, 8.968, 22.705], [4.891, 7.442, 19.173], [10.171, 6.488, 20.949], [9.457, 10.25, 18.16], [1.424, 3.721, 22.716], [1.421, 0.911, 22.766], [8.422, 0.914, 22.765], [4.708, 0.5, 13.059], [8.418, 6.166, 22.763], [6.679, 3.767, 20.756], [4.923, 0.912, 22.758], [5.215, 4.67, 18.229], [4.922, 2.353, 21.232], [6.679, 9.016, 20.75], [2.118, 5.702, 14.002], [1.421, 7.603, 21.23], [1.421, 6.164, 22.763], [8.422, 7.605, 21.231], [1.532, 3.018, 15.712], [5.477, 9.306, 17.364], [9.752, 6.119, 17.06], [9.106, 1.97, 14.75], [1.612, 5.268, 15.973], [10.172, 10.265, 22.336], [1.264, 6.765, 17.331], [0.492, 8.241, 16.07], [0.864, 1.13, 16.591], [3.174, 6.489, 20.949], [6.674, 10.268, 22.335], [10.174, 9.017, 20.749], [8.122, 8.511, 16.129], [6.73, 3.069, 18.476], [7.923, 7.713, 18.93], [1.421, 2.356, 21.24], [8.424, 2.357, 21.238], [3.171, 10.264, 22.335], [8.427, 3.723, 22.714], [7.836, 4.88, 18.551], [6.162, 6.447, 16.485], [3.171, 5.017, 22.34], [6.675, 1.239, 20.945], [3.1, 10.426, 17.674], [4.924, 6.165, 22.766], [8.425, 8.971, 22.706], [6.449, 6.364, 18.437], [3.171, 9.016, 20.748], [1.727, 3.78, 13.929], [5.105, 4.62, 15.821], [3.127, 7.561, 16.928], [3.331, 3.213, 16.537], [3.087, 3.886, 18.626], [4.967, 7.987, 15.451], [6.988, 2.027, 14.554], [3.985, 6.117, 14.563], [1.264, 5.23, 18.705], [0.025, 4.151, 11.463], [2.508, 1.285, 14.698]]}, "structure_after_r2SCAN": {"cell_angstrom": [10.5, 10.5, 28.0], "elements": "O Si Si Si O O O Si O O O O O O O Si O O Si Si O O Si O O Si O O Si O Si O Si O Si O O O Si O O O O O Si Si O O O Si O O O O Si O O Si O O O O O Si O Si O Si Si Si O O O O O Hf O Hf O O Hf Hf Hf Hf Hf O O O Hf O O O O Hf O Hf O O O O O O O O O O O O O Hf O Hf Hf O Hf Hf O O O O Hf Hf O O O Hf O O Hf O Hf Hf Hf O O O Hf O O O O Hf O O Ho O O Ho Ho Ho O O O O", "tags": "1110101001101010110001001000111010000111111011110110101010000101001110101111211111112121212222212212122212221221222111112111222111222211221221211111111111", "positions_angstrom": [[0.356, 9.196, 11.911], [6.212, 8.546, 10.357], [1.433, 9.653, 10.79], [6.634, 8.382, 7.492], [6.989, 0.679, 17.881], [3.826, 2.789, 8.807], [5.725, 6.983, 10.287], [9.465, 2.589, 8.26], [0.504, 2.255, 7.796], [8.936, 8.081, 13.297], [1.267, 5.576, 9.584], [0.215, 10.23, 7.753], [5.01, 9.559, 10.685], [9.564, 5.928, 6.072], [7.384, 8.808, 11.428], [0.152, 10.073, 6.118], [2.201, 5.711, 11.95], [6.395, 3.91, 13.894], [8.408, 1.641, 5.823], [4.251, 2.934, 7.267], [5.741, 6.997, 7.494], [8.295, 3.224, 12.383], [5.97, 5.375, 7.415], [7.142, 5.053, 6.351], [7.094, 5.314, 11.609], [5.689, 0.572, 6.085], [8.088, 7.968, 6.948], [10.138, 7.206, 8.383], [9.589, 2.797, 11.449], [5.208, 0.798, 15.354], [6.036, 5.369, 10.377], [8.391, 1.663, 7.458], [3.889, 3.098, 10.358], [6.766, 9.087, 8.934], [2.854, 0.858, 6.13], [1.548, 0.157, 5.458], [4.211, 0.313, 5.415], [1.149, 0.524, 9.947], [0.544, 7.026, 9.686], [8.465, 5.533, 14.014], [4.804, 4.375, 10.774], [8.129, 0.049, 13.329], [2.365, 3.372, 10.751], [4.683, 4.481, 6.968], [10.31, 7.754, 12.441], [3.986, 0.307, 14.377], [6.348, 8.589, 13.879], [9.274, 2.419, 9.881], [3.076, 2.492, 6.206], [7.596, 4.611, 13.005], [10.115, 6.948, 11.049], [6.43, 4.784, 8.85], [1.549, 8.323, 9.839], [9.149, 4.119, 7.863], [7.593, 9.005, 13.018], [2.651, 0.53, 7.741], [2.744, 10.068, 11.631], [9.586, 7.378, 6.849], [9.504, 0.503, 5.424], [8.792, 3.213, 5.424], [6.974, 1.133, 5.234], [4.39, 1.69, 10.956], [6.045, 9.573, 6.579], [4.221, 0.188, 11.485], [5.433, 1.809, 7.121], [8.686, 4.574, 6.369], [10.129, 1.472, 12.233], [9.649, 0.766, 13.629], [1.473, 4.697, 10.957], [1.196, 0.878, 8.375], [0.199, 10.21, 14.22], [10.424, 8.464, 5.952], [3.439, 9.306, 14.745], [10.517, 3.142, 17.073], [1.609, 2.116, 19.056], [9.383, 6.971, 15.298], [10.315, 1.009, 20.852], [5.042, 0.586, 17.359], [8.846, 2.369, 18.947], [0.54, 6.939, 13.662], [1.555, 9.857, 15.578], [9.984, 4.367, 18.497], [7.862, 9.235, 17.81], [3.535, 8.468, 18.491], [6.815, 4.788, 22.241], [1.737, 7.693, 18.94], [5.066, 8.74, 22.605], [4.976, 2.016, 18.895], [5.066, 7.372, 21.135], [6.604, 2.842, 16.416], [3.311, 3.537, 20.655], [6.815, 6.255, 20.846], [10.318, 3.537, 20.658], [10.314, 4.786, 22.244], [3.313, 1.008, 20.85], [10.487, 1.309, 18.209], [5.062, 3.49, 22.605], [1.568, 8.736, 22.607], [5.024, 7.226, 19.08], [10.314, 6.256, 20.85], [9.589, 10.071, 18.064], [1.567, 3.489, 22.617], [1.564, 0.679, 22.667], [8.565, 0.683, 22.666], [4.799, 0.375, 12.989], [8.561, 5.934, 22.664], [6.822, 3.535, 20.658], [5.066, 0.681, 22.659], [5.332, 4.479, 18.162], [5.066, 2.122, 21.134], [6.822, 8.785, 20.652], [2.238, 5.576, 13.93], [1.564, 7.371, 21.132], [1.564, 5.933, 22.664], [8.566, 7.373, 21.133], [1.657, 2.886, 15.609], [5.575, 9.111, 17.324], [9.869, 5.956, 16.999], [9.201, 1.847, 14.728], [1.682, 5.105, 15.86], [10.315, 10.033, 22.238], [1.382, 6.595, 17.26], [0.617, 8.093, 16.015], [0.997, 0.981, 16.508], [3.317, 6.257, 20.85], [6.817, 10.036, 22.237], [10.317, 8.785, 20.651], [8.249, 8.36, 16.065], [6.863, 2.875, 18.389], [8.06, 7.513, 18.83], [1.564, 2.124, 21.141], [8.567, 2.126, 21.139], [3.314, 10.032, 22.236], [8.57, 3.491, 22.616], [7.965, 4.673, 18.45], [6.267, 6.266, 16.408], [3.314, 4.785, 22.242], [6.819, 1.007, 20.847], [3.2, 10.21, 17.546], [5.067, 5.933, 22.667], [8.568, 8.739, 22.608], [6.589, 6.16, 18.353], [3.314, 8.784, 20.65], [1.926, 3.647, 13.822], [5.192, 4.462, 15.775], [3.258, 7.341, 16.851], [3.438, 3.077, 16.458], [3.211, 3.704, 18.553], [5.059, 7.802, 15.404], [7.092, 1.927, 14.51], [4.099, 5.971, 14.496], [1.409, 5.031, 18.602], [0.048, 4.089, 11.457], [2.636, 1.135, 14.628]]}, "notes_on_the_results": {"known_limit": "Where our DFT code holds a lanthanide's 4f shell in the core, it uses pslibrary's PAW files with an added f projector. That projector was set by agreement with VASP, so a repeat in VASP isn't wholly independent. "}, "run_times": ["melt and quench of 2 cells with the learned potential PET-MAD, 64 runs (154 atoms): 1,901 to 5,498 s each on 4 vCPUs (AMD EPYC, Intel Xeon).", "r²SCAN relaxation in our DFT code, 128 runs (154 atoms): 103 to 530 s each on 16 vCPUs (AMD EPYC, Intel Xeon).", "HSE06 single point in our DFT code, 4 runs (154 atoms): 610 to 1,066 s each on 16 vCPUs (AMD EPYC, Intel Xeon)."]}